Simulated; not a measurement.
{"formula": "GaAl3P4", "space_group": "P-43m", "property": "a dopant's or impurity's charge states, levels and formation energy", "of": {"defect": "Fe on Ga's site"}, "series": ["Guests on Ga's site in GaAl3P4 (P-43m)", "Fe on Ga's site in different crystals"], "results": {"r²SCAN": {"method": {"name": "r²SCAN supercell at one k-point, searched from several starting structures in PBEsol, corrected for its size, and set against HSE06's band edges, with the energies of the states that are stable or nearly so from a larger supercell of 96 atoms", "program": "VASP 6.6.1 for the supercells and the alignment of the band edges, and our DFT code for the host's permittivities, gap in HSE06 and competing phases, with our own scripts for the search, the relaxations and the size correction", "known_error": "As it's run here, against 45 measured levels of 3d metals on a site (19 in Si or Ge), this method was 0.21 eV off on average, or 17% of the gap (101% at worst), and mostly too high, where guessing mid-gap is 24% off. Any that it didn't find in the gap (8) count as at its edge. That missed our pass mark, since it often mistook the change from one guest to another. As it's run here, 30 levels of 3d metals were 0.19 eV from measured ones on average, or 22% of their mean depth, and mostly too high. Any that it didn't find in the gap (1) count as at its edge. The tests of the method as it's run here weren't blind: the calculation, and our rules for which values count, were refined after results on those cases had been seen, though nothing was fitted to them. With earlier builds and no larger supercell, a blind test passed our mark on 28 levels of Ti to Cu, nearly all in tetrahedral semiconductors, whose depths were 0.18 eV from measured ones on average (21% of the mean depth), though both in gaps of over 3.5 eV were 0.8 eV too high. Formation energies were checked only for 8 interstitial 3d metals in Si, and were 0.43 eV (16%) from measured ones on average, and mostly too low.", "formation_energies": "They are VASP's, all lowered by 0.02 eV, which is our DFT code's difference from it on single points at a charge of 0, each with its own elements. That is because VASP's PAW files here are lighter."}, "values": {"host_band_gap_in_HSE06_eV": 2.31, "stable_charges": [0, -1], "transition_levels": [{"charges": "0/-1", "above_valence_band_eV": 1.38, "below_conduction_band_eV": 0.93}], "formation_energy_with_fermi_level_at_valence_band_top_eV": {"+1": 1.57, "0": 1.5, "-1": 2.87, "-2": 5.43}, "formation_energy_with_fermi_level_in_mid_gap_eV": 1.5, "growth_for_these_energies": {"favours_the_defect": "most", "chemical_potentials_from_elements_at_0_K_eV": {"Fe": -0.51, "Ga": -0.66}, "in_equilibrium_with": ["solid FeP from the Materials Project", "solid GaP from the Materials Project"]}, "unpaired_electrons": {"0": 5, "-1": 4}, "capture_of_a_carrier": {"charge_before": -1, "captures": "hole", "zero_phonon_line_eV": 1.38, "relaxation_energy_eV": 0.1, "mean_phonon_energy_meV": null, "huang_rhys_factor": null, "classical_barrier_to_nonradiative_capture_eV": null, "emission_peak_if_radiative_eV": 1.28, "emission_width_at_300_K_eV": 0.17}}, "bader_charges": {"method": "Bader's partition of r²SCAN's density in our DFT code, on VASP's structures and spins, in units of e. They are usually much smaller than formal charges.", "by_the_cell's_charge": {"0": {"guest": 0.96, "atom_that_it_replaces": 0.92, "nearest_neighbours": [{"element": "P", "count": 4, "mean_charge": -1.9, "in_the_perfect_crystal": -1.89}]}, "−1": {"guest": 0.82, "atom_that_it_replaces": 0.92, "nearest_neighbours": [{"element": "P", "count": 4, "mean_charge": -2.01, "in_the_perfect_crystal": -1.89}]}}}, "second_code": {"method": "Our DFT code repeated the stable states in r²SCAN as single points on VASP's structures and spins, with its own PAW files and its own energies of the elements. It then searched each for a lower electronic state, with the spin free and the atoms held. The structures, the band edges, any change in a larger supercell and any hydrogen-like estimate are taken from the first calculation, so those aren't checked.", "levels_above_valence_band": {"(0/−1)": {"VASP_eV": 1.38, "dft_eV": 1.37, "difference_as_percent_of_the_gap": -0.4}}, "formation_energy_from_the_elements_in_mid_gap": {"VASP_eV": 1.67, "dft_eV": 1.65, "difference_as_percent": -1.1}, "search_by_charge": {"0": "It found no state more than 0.05 eV lower.", "−1": "It found no state more than 0.05 eV lower."}}}, "HSE06": {"method": {"name": "HSE06 supercell at one k-point, with the atoms relaxed from where r²SCAN left them after a search in PBEsol, and corrected for its size, with r²SCAN's changes of energy in a larger supercell of 96 atoms", "program": "Our DFT code, after the semilocal runs in VASP 6.6.1, with our own scripts for the search, the relaxations and the size correction", "known_error": "As it's run here, against 45 measured levels of 3d metals on a site (19 in Si or Ge), this method was 0.18 eV off on average, or 16% of the gap (101% at worst), where guessing mid-gap is 24% off. Any that it didn't find in the gap (7) count as at its edge. That missed our pass mark, since it often mistook the change from one guest to another. As it's run here, 30 levels of 3d metals were 0.18 eV from measured ones on average, or 21% of their mean depth. Any that it didn't find in the gap (5) count as at its edge. The tests of the method as it's run here weren't blind: the calculation, and our rules for which values count, were refined after results on those cases had been seen, though nothing was fitted to them."}, "values": {"host_band_gap_eV": 2.31, "stable_charges": [0, -1], "transition_levels": [{"charges": "0/-1", "above_valence_band_eV": 1.02, "below_conduction_band_eV": 1.29}], "capture_of_a_carrier": {"charge_before": 0, "captures": "electron", "zero_phonon_line_eV": 1.29, "relaxation_energy_eV": 0.13, "mean_phonon_energy_meV": null, "huang_rhys_factor": null, "classical_barrier_to_nonradiative_capture_eV": null, "emission_peak_if_radiative_eV": 1.15, "emission_width_at_300_K_eV": 0.2}}}, "DD-RSH-CAM": {"method": {"name": "DD-RSH-CAM supercell at one k-point, with the atoms relaxed from where r²SCAN left them after a search in PBEsol, and corrected for its size, with r²SCAN's changes of energy in a larger supercell of 96 atoms", "program": "Our DFT code, after the semilocal runs in VASP 6.6.1, with our own scripts for the search, the relaxations and the size correction", "known_error": "As it's run here, against 42 measured levels of 3d metals on a site (19 in Si or Ge), this method was 0.23 eV off on average, or 19% of the gap (89% at worst), where guessing mid-gap is 24% off. Any that it didn't find in the gap (7) count as at its edge. That missed our pass mark, since it often mistook the change from one guest to another. It gave no value for 3 more. As it's run here, 27 levels of 3d metals were 0.44 eV from measured ones on average, or 51% of their mean depth. We count that as a miss. Any that it didn't find in the gap (7) count as at its edge. It gave no value for 3 more, which may be the harder ones. The tests of the method as it's run here weren't blind: the calculation, and our rules for which values count, were refined after results on those cases had been seen, though nothing was fitted to them."}, "values": {"host_band_gap_eV": 2.46, "stable_charges": [0, -1], "transition_levels": [{"charges": "0/-1", "above_valence_band_eV": 1.17, "below_conduction_band_eV": 1.3}], "capture_of_a_carrier": {"charge_before": 0, "captures": "electron", "zero_phonon_line_eV": 1.3, "relaxation_energy_eV": 0.16, "mean_phonon_energy_meV": 48, "huang_rhys_factor": 3.3, "classical_barrier_to_nonradiative_capture_eV": 1.99, "emission_peak_if_radiative_eV": 1.13, "emission_width_at_300_K_eV": 0.24}}}}, "formation_energy_from_the_elements_in_mid_gap": {"about": "The guest comes from its element at 0 K, and any atom that it replaces returns to its own, so no compound limits their chemical potentials. The Fermi level is in the middle of HSE06's gap, and each method has its own lowest charge there. The elements have r²SCAN's structures and magnetic orders in each method, but for weak moments and moves worth under 0.05 eV, and any change that r²SCAN found in a larger supercell is added in each. Unless it's noted otherwise, the r²SCAN and rev-vdW-DF2 values are VASP's, shifted by our DFT code's difference from it on single points in r²SCAN. The HSE06 value comes from the same code and supercells as its levels, with no dispersion forces. The rev-vdW-DF2 value comes from single points in VASP on r²SCAN's structures and spins, at each charge within 0.5 eV of the lowest in r²SCAN. HSE06's and rev-vdW-DF2's formation energies haven't been checked against measurements. The charge in mid-gap is 0 in r²SCAN, −1 in HSE06, 0 in rev-vdW-DF2. HSE06's value rests on elemental Fe, and a hybrid is poorly suited to a magnetic metal.", "r²SCAN": {"program": "VASP, shifted towards our DFT code", "charge": 0, "energy_eV": 1.65}, "HSE06": {"program": "our DFT code", "charge": -1, "energy_eV": 1.19, "by_charge_with_fermi_level_at_valence_band_top_eV": {"0": 1.32, "−1": 2.34}}, "rev-vdW-DF2": {"program": "VASP, shifted towards our DFT code", "charge": 0, "energy_eV": 1.89}, "agreement": {"on_the_sign": "they agree", "spread_eV": 0.7, "spread_as_percent_of_the_mean_size": 44}}, "explaining_quantities": {"about": "These are for the first supercell, and the charges that came out stable, except those whose energy is only an estimate. Each functional relaxes from the last one's structure, and stops once it's predicted to gain under 8 meV more (16 in r²SCAN, after its first step), so distances may be a few hundredths of an Å off its own minimum, or still the last one's. One k-point can split bonds that should be equal, by as much as 6% for a soft centre in a narrow gap, and so a splitting of that size doesn't show a real distortion. A guest's move off its site may be false too. Orbitals are Kohn–Sham ones at the supercell's one k-point, which misses the band edges, and count from that functional's own valence-band top with no correction for the cell's charge, so they aren't transition levels. The nearest atoms needn't all be bonded.", "host_band_edges_on_r²SCAN's_structure_with_the_mean_potentials_aligned": {"r²SCAN": {"valence_band_top_eV": 0.0}, "HSE06": {"valence_band_top_eV": -0.29, "conduction_band_bottom_eV": 2.02}}, "host_static_permittivity_in_r²SCAN_principal_values": [10.0, 10.0, 10.0], "r²SCAN": {"moments_and_shares": "within VASP's atomic spheres", "nearest_atoms_of_the_replaced_atom_Å": {"P": [2.37, 2.37, 2.37, 2.37]}, "by_charge": {"0": {"nearest_atoms_Å": {"P": [2.35, 2.35, 2.35, 2.35]}, "guest_off_its_site_Å": 0.0, "largest_move_of_a_host_atom_Å": 0.02, "the_cell's_moment_μB": 5, "moment_on_the_guest_μB": 3.61, "highest_filled_orbital": {"eV": -0.23, "percent_on_the_guest": 20}, "lowest_empty_orbital": {"eV": 1.09, "percent_on_the_guest": 92}}, "-1": {"nearest_atoms_Å": {"P": [2.35, 2.35, 2.35, 2.35]}, "guest_off_its_site_Å": 0.0, "largest_move_of_a_host_atom_Å": 0.04, "the_cell's_moment_μB": 4, "moment_on_the_guest_μB": 3.25, "highest_filled_orbital": {"eV": 1.04, "percent_on_the_guest": 93}, "lowest_empty_orbital": {"eV": 1.88, "percent_on_the_guest": 93}}}}, "HSE06": {"moments_and_shares": "Hirshfeld's and Voronoi's, in our DFT code", "nearest_atoms_of_the_replaced_atom_Å": {"P": [2.37, 2.37, 2.37, 2.37]}, "by_charge": {"0": {"nearest_atoms_Å": {"P": [2.37, 2.37, 2.37, 2.37]}, "guest_off_its_site_Å": 0.0, "largest_move_of_a_host_atom_Å": 0.01, "the_cell's_moment_μB": 5, "moment_on_the_guest_μB": 3.9, "highest_filled_orbital": {"eV": -0.38, "percent_on_the_guest": 6}, "lowest_empty_orbital": {"eV": 1.83, "percent_on_the_guest": 56}}, "-1": {"nearest_atoms_Å": {"P": [2.39, 2.39, 2.39, 2.39]}, "guest_off_its_site_Å": 0.0, "largest_move_of_a_host_atom_Å": 0.03, "the_cell's_moment_μB": 4, "moment_on_the_guest_μB": 3.51, "highest_filled_orbital": {"eV": -0.05, "percent_on_the_guest": 14}, "lowest_empty_orbital": {"eV": 2.8, "percent_on_the_guest": 8}}}}, "DD-RSH-CAM": {"moments_and_shares": "Hirshfeld's and Voronoi's, in our DFT code", "nearest_atoms_of_the_replaced_atom_Å": {"P": [2.38, 2.38, 2.38, 2.38]}, "by_charge": {"0": {"nearest_atoms_Å": {"P": [2.4, 2.4, 2.4, 2.4]}, "guest_off_its_site_Å": 0.0, "largest_move_of_a_host_atom_Å": 0.02, "the_cell's_moment_μB": 5, "moment_on_the_guest_μB": 4.29, "highest_filled_orbital": {"eV": -0.45, "percent_on_the_guest": 4}, "lowest_empty_orbital": {"eV": 2.48, "percent_on_the_guest": 51}}, "-1": {"nearest_atoms_Å": {"P": [2.44, 2.44, 2.44, 2.44]}, "guest_off_its_site_Å": 0.0, "largest_move_of_a_host_atom_Å": 0.06, "the_cell's_moment_μB": 4, "moment_on_the_guest_μB": 3.74, "highest_filled_orbital": {"eV": -0.15, "percent_on_the_guest": 8}, "lowest_empty_orbital": {"eV": 3.0, "percent_on_the_guest": 2}}}}}, "structure": {"host": {"relaxed_in": "r²SCAN", "relaxed_by": "our DFT code", "cell": {"a": 5.473}, "sites": [["Ga", "1a", 0, 0, 0], ["Al", "3c", 0, 0.5, 0.5], ["P", "4e", 0.2502, 0.2502, 0.2502]], "starting_structure": "an ordered model of a disordered alloy, made by putting other elements into a structure from the Materials Project or the Crystallography Open Database and relaxing it with the learned potential PET-OMat"}, "defect_in_r²SCAN": {"supercell_vectors_Å": [[-5.473, -5.473, 5.473], [-5.473, 5.473, 5.473], [-5.473, 0.0, -10.945]], "the_16_nearest_atoms_from_the_guest_by_charge_Å": {"0": [["P", 1.35, -1.36, -1.36], ["P", -1.35, -1.36, 1.36], ["P", 1.36, 1.36, 1.36], ["P", -1.36, 1.36, -1.36], ["Al", -2.73, 0.0, 2.73], ["Al", -2.73, -2.73, 0.0], ["Al", 0.0, 2.73, 2.73], ["Al", 2.73, -2.73, 0.0], ["Al", 0.01, -2.74, 2.73], ["Al", -2.73, 2.74, 0.0], ["Al", 0.0, -2.74, -2.74], ["Al", 0.01, 2.73, -2.74], ["Al", 2.74, 0.0, 2.73], ["Al", -2.74, 0.0, -2.74], ["Al", 2.73, 0.0, -2.74], ["Al", 2.74, 2.74, 0.0]], "-1": [["P", 1.35, 1.37, 1.35], ["P", 1.35, -1.38, -1.35], ["P", -1.35, -1.38, 1.35], ["P", -1.35, 1.37, -1.35], ["Al", -2.71, -0.02, 2.71], ["Al", 2.71, -0.02, -2.71], ["Al", 2.72, 0.02, 2.72], ["Al", -2.72, 0.02, -2.72], ["Al", 0.01, 2.73, 2.72], ["Al", -0.01, 2.73, -2.72], ["Al", -2.72, 2.73, -0.01], ["Al", 2.73, 2.73, 0.01], ["Al", -0.02, -2.74, 2.73], ["Al", 2.73, -2.74, -0.02], ["Al", -2.73, -2.74, 0.02], ["Al", 0.02, -2.74, -2.73]]}}}, "notes": {"on all the methods": ["Charges from +3 to −3 were calculated, in a supercell of 48 atoms whose images lie 9.5 Å apart. There, at one mean-value k-point, away from Γ, VASP relaxed 61 defect structures with PBEsol, and then, with r²SCAN, the best at each charge that the defect held. A relaxation stops, often at its first step in the second functional, once it is predicted to gain under 4 meV more in the first or 8 meV in the second (16 after its first step), and that gain is counted. One that runs out of steps may have up to 50 meV left. The size correction (after Kumagai and Oba) uses a static permittivity of 10.0. Of the structures in PBEsol, 28 began from random distortions, at charges of +2, +1, 0, −1 and −2. Where PBEsol left other forms near the best there, the lowest few were relaxed in r²SCAN too. That stage found no clearly lower state that is counted.", "Only the nearest neighbours are listed, so longer bonds may be left out.", "Every value leaves out spin–orbit coupling, which in r²SCAN narrows the host's gap by 0.02 eV (1%).", "The host was relaxed with its symmetry kept. On a coarser k-mesh that both codes took, VASP's gap with the supercell's PAW files differs from our DFT code's in HSE06 by +0.003 eV (+0.1%), and in DD-RSH-CAM by +0.009 eV (+0.4%).", "DD-RSH-CAM's share of exact exchange comes from the electronic permittivity in r²SCAN, and wasn't made self-consistent. Fitted to the screening in the random-phase approximation on r²SCAN's bands, its inverse range is 1.24 Å⁻¹.", "The search can still miss a lower structure. In 91 settled defects of a random sample, twelve further random starting structures at each charge that they held lowered the least energy at some Fermi level by over 0.1 eV in 11, in r²SCAN's first supercell. The median of those falls was 0.4 eV (17% of the gap), and the largest 1.9 eV. Counting unstable charges too, 27 of 424 states fell by over 0.1 eV. This record's values include no such further random structures.", "To scale any error here, 0.1 eV is 4.3% of this crystal's gap in HSE06. The tests and other runs of ours that the methods' notes cite mostly used earlier builds of the programs."], "on r²SCAN": ["Unless it is said below, a deep level stays put while those edges move, so its depth changes by that edge's shift.", "With r²SCAN, VASP also relaxed the states that are stable or nearly so in a larger supercell, of 96 atoms whose images lie 13.4 Å apart, and corrected them likewise. That changed their energies by −0.04 eV at 0, −0.02 eV at −1 and −0.06 eV at −2. One more state was run in that cell, but at a charge of +1, a carrier that was held in the first cell didn't stay localised there by our test, which can be too strict, so its energy is less sure. The results include those changes, while the structures and the relaxation that follows a capture are the first cell's. Any other charge takes the change of the nearest one that was repeated. Counting from the valence-band top, the first cell alone gave (0/−1) at 1.36 eV.", "No positive state was found to be stable in the gap (though the crossing (+1/0) lies only 0.07 eV inside the valence band).", "At a charge of −1, with four unpaired electrons and 95% of the atoms' spin on one Fe, it has 4 P at 2.35 Å, where Ga had 4 P at 2.37 Å. At a charge of 0, with five unpaired electrons and 87% of the atoms' spin on one Fe, it has 4 P at 2.35 Å, where Ga had 4 P at 2.37 Å.", "These energies put the crystal 3 meV per atom above its competing phases of other formulas, which is within the functional's error, so it is taken as level with them, which narrows the chemical potentials' range or fixes them.", "At a charge of −1 the defect can capture a hole from the valence-band top, which frees 1.38 eV. The atoms then move, by 0.6 amu^½ Å in mass-weighted distance, and give 0.10 eV to phonons, so the emission peaks at 1.28 eV. Of that relaxation, 0.05 eV is the correction for the cell's size, mostly for the ions' polarisation beyond it. The motion and its forces are only those within the cell. They relax too little within the cell for the phonons' energy to be told from noise, but by a classical estimate the band is 0.17 eV wide at half its height at 300 K. As it came, that energy is 47 meV, for a Huang–Rhys factor of 2.1, which is only for information. The two states' parabolas cross 4.1 eV up, which is the classical barrier to capture without light. Any error in HSE06's gap passes into these energies. This isn't the light of a transition within Fe's own d or f shells, which wasn't calculated. With so little relaxation the barrier can't be told from noise either. In our tests of an earlier version of this method in GaN, emission peaks were 0.15 to 0.9 eV too low, or 4 to 26% of its gap.", "Where Fe has a partly filled d or f shell, its levels are less sure, since r²SCAN misplaces such a shell.", "With the Fermi level at the valence-band top, the formation energy is 2.74 eV at a charge of +3. By these runs that charge is never stable, and in a larger cell the defect may not keep it.", "The chemical potentials rest on energies at 0 K in r²SCAN, by our DFT code, of the elements, the host and any competing phases, each relaxed within its symmetry and searched for lower magnetic states in small cells. Those phases were picked from lists of known and predicted crystals by earlier calculations and learned potentials' estimates, so one may have been missed. Unmeasured cells that seem to be only the host with a little of the guest weren't counted.", "The formation energy depends only on the difference between the two chemical potentials, and other pairs may give the same."], "on HSE06": ["Our DFT code then relaxed the perfect cell and nine of the defect's structures in HSE06, on the same lattice. The perfect cell's atoms hardly moved. The valence-band top and the gap of 2.31 eV are HSE06's by our DFT code for the crystal's own cell, whose atoms were relaxed likewise, but on a k-mesh and with its symmetry kept. That hardly changed the gap.", "At each structure's end our DFT code searched for a lower electronic state, with the net spin free. The atoms were held in that search, so it can miss a state that is lower only once they have moved. For the states that count it found none more than 0.03 eV lower.", "With r²SCAN, VASP also relaxed the states that are stable or nearly so in a larger supercell, of 96 atoms whose images lie 13.4 Å apart, and corrected them likewise. That changed their energies by −0.04 eV at 0, −0.02 eV at −1 and −0.06 eV at −2. One more state was run in that cell, but at a charge of +1, a carrier that was held in the first cell didn't stay localised there by our test, which can be too strict, so its energy is less sure. HSE06 wasn't run in that cell, and its energies at those charges are given the same changes. Any other charge takes the change of the nearest one that was repeated.", "As the Fermi level rises through the gap, the defect's charge goes from 0 to −1. (0/−1) lies 1.02 eV above the valence-band top and 1.29 eV below the conduction-band bottom. No positive state was found to be stable in the gap (though the crossing (+1/0) lies only 0.38 eV inside the valence band).", "Counting from the valence-band top, the study from r²SCAN's energies, in the same gap, has (0/−1) at 1.38 eV.", "At a charge of −1, with four unpaired electrons and 88% of the atoms' spin on one Fe, it has 4 P at 2.39 Å, where Ga had 4 P at 2.37 Å. At a charge of 0, with five unpaired electrons and 78% of the atoms' spin on one Fe, it has 4 P at 2.37 Å, where Ga had 4 P at 2.37 Å.", "The defect's own relaxation in HSE06 gained 0.12 eV at +3, 0.04 eV at +2, 0.03 eV at +1, 0.01 eV at 0, 0.04 eV at −1 and 0.04 eV at −2.", "At a charge of 0 the defect can capture an electron from the conduction-band bottom, which frees 1.29 eV. The atoms then move, by 0.8 amu^½ Å in mass-weighted distance, and give 0.13 eV to phonons, so the emission peaks at 1.15 eV. Of that relaxation, 0.06 eV is the correction for the cell's size, mostly for the ions' polarisation beyond it. The motion and its forces are only those within the cell. They relax too little within the cell for the phonons' energy to be told from noise, but by a classical estimate the band is 0.20 eV wide at half its height at 300 K. As it came, that energy is 50 meV, for a Huang–Rhys factor of 2.7, which is only for information. The two states' parabolas cross 2.5 eV up, which is the classical barrier to capture without light. Any error in HSE06's gap passes into these energies. This isn't the light of a transition within Fe's own d or f shells, which wasn't calculated. With so little relaxation the barrier can't be told from noise either. This hybrid's light, as it's calculated here, wasn't checked against measurement.", "Where Fe has a partly filled d or f shell, its levels are less sure, since its starting structures and spins come from semilocal functionals, and a hybrid too can misplace such a shell."], "on DD-RSH-CAM": ["Our DFT code then relaxed the perfect cell and nine of the defect's structures in DD-RSH-CAM, on the same lattice. The perfect cell's atoms moved by up to 0.01 Å, which gained 0.01 eV, and the defect's structures were given the same moves beforehand. The valence-band top and the gap of 2.46 eV are DD-RSH-CAM's by our DFT code for the crystal's own cell, whose atoms were relaxed likewise, but on a k-mesh and with its symmetry kept. That widened the gap by 0.01 eV. DD-RSH-CAM's share of exact exchange falls from 100% at short range to 13% at long range, which is the inverse of the crystal's electronic permittivity, and is half way between at 0.4 Å.", "At each structure's end our DFT code searched for a lower electronic state, with the net spin free. The atoms were held in that search, so it can miss a state that is lower only once they have moved. At a charge of +2 it found a state 0.34 eV lower, with a net moment of 3.0 μB, which isn't counted, since a carrier is in a band or a wide orbital there, which gains too much by exchange with itself in so small a cell. At a charge of −2 it found a state 0.58 eV lower, with a net moment of 3.0 μB, which isn't counted, since a carrier is in a band or a wide orbital there, which gains too much by exchange with itself in so small a cell.", "With r²SCAN, VASP also relaxed the states that are stable or nearly so in a larger supercell, of 96 atoms whose images lie 13.4 Å apart, and corrected them likewise. That changed their energies by −0.04 eV at 0, −0.02 eV at −1 and −0.06 eV at −2. One more state was run in that cell, but at a charge of +1, a carrier that was held in the first cell didn't stay localised there by our test, which can be too strict, so its energy is less sure. DD-RSH-CAM wasn't run in that cell, and its energies at those charges are given the same changes. Any other charge takes the change of the nearest one that was repeated.", "As the Fermi level rises through the gap, the defect's charge goes from 0 to −1. (0/−1) lies 1.17 eV above the valence-band top and 1.30 eV below the conduction-band bottom. No positive state was found to be stable in the gap (though the crossing (+1/0) lies only 0.31 eV inside the valence band).", "Counting from the valence-band top, the study from r²SCAN's energies, in HSE06's gap of 2.3 eV, has (0/−1) at 1.38 eV. That puts (0/−1) 0.93 eV below HSE06's conduction-band bottom.", "At a charge of −1, with four unpaired electrons and 94% of the atoms' spin on one Fe, it has 4 P at 2.44 Å, where Ga had 4 P at 2.38 Å. At a charge of 0, with five unpaired electrons and 86% of the atoms' spin on one Fe, it has 4 P at 2.40 Å, where Ga had 4 P at 2.38 Å.", "In DD-RSH-CAM some of the charge is in a band at a charge of +3, so that state is left out.", "The defect's own relaxation in DD-RSH-CAM gained 0.97 eV at +2, 0.18 eV at +1, 0.03 eV at 0, 0.10 eV at −1 and 0.09 eV at −2.", "At a charge of 0 the defect can capture an electron from the conduction-band bottom, which frees 1.30 eV. The atoms then move, by 0.8 amu^½ Å in mass-weighted distance, and give 0.16 eV to phonons, so the emission peaks at 1.13 eV. Of that relaxation, 0.06 eV is the correction for the cell's size, mostly for the ions' polarisation beyond it. The motion and its forces are only those within the cell. By the forces that set off that motion, the phonons' mean energy is 48 meV, and so the Huang–Rhys factor is 3.3. That makes the band 0.21 eV wide at half its height in the cold, and 0.24 eV at 300 K. The two states' parabolas cross 2.0 eV up, which is the classical barrier to capture without light. Any error in DD-RSH-CAM's gap passes into these energies. Stiff modes rule the phonons' mean energy, so the Huang–Rhys factor is a lower bound. This isn't the light of a transition within Fe's own d or f shells, which wasn't calculated. This hybrid's light, as it's calculated here, wasn't checked against measurement.", "Where Fe has a partly filled d or f shell, its levels are less sure, since its starting structures and spins come from semilocal functionals, and a hybrid too can misplace such a shell."]}, "run_times": ["HSE06 single point, with a search for lower states, in our DFT code, 2 runs (48 atoms): 295 to 396 s each on 8 vCPUs (Intel Xeon).", "HSE06 relaxation, with a search for lower states, in our DFT code, 10 runs (48 atoms): 138 to 1,528 s each on 8 vCPUs (AMD EPYC, Intel Xeon).", "HSE06 band edges of the host in our DFT code, 2 runs (8 atoms): 9 to 33 s each on 16 vCPUs (AMD EPYC, Intel Xeon).", "HSE06 relaxation of the host's own cell in our DFT code (8 atoms): 13 s on 8 vCPUs (AMD EPYC).", "DD-RSH-CAM single point, with a search for lower states, in our DFT code, 2 runs (48 atoms): 145 to 1,691 s each on 8 vCPUs (AMD EPYC, Intel Xeon).", "DD-RSH-CAM relaxation, with a search for lower states, in our DFT code, 10 runs (48 atoms): 147 to 3,084 s each on 8 vCPUs (AMD EPYC, Intel Xeon).", "DD-RSH-CAM band edges of the host in our DFT code, 2 runs (8 atoms): 9 to 14 s each on 16 vCPUs (AMD EPYC).", "DD-RSH-CAM relaxation of the host's own cell in our DFT code (8 atoms): 17 s on 8 vCPUs (AMD EPYC).", "HSE06 single point of a reference in our DFT code, 2 runs (1 to 4 atoms): 28 to 43 s each on 8 vCPUs (AMD EPYC).", "r²SCAN single point, with a search for lower states, in our DFT code, 3 runs (48 atoms): 29 to 135 s each on 8 vCPUs (AMD EPYC, Intel Xeon).", "r²SCAN single point of a reference in our DFT code, 2 runs (1 to 4 atoms): 4 s each on 8 vCPUs (AMD EPYC)."]}